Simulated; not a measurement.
{"formula": "Zr4IrCu", "space_group": "P4/mmm", "property": "plasma frequency and Fermi velocity", "method": {"name": "r²SCAN", "program": "The DFT code and BoltzTraP2 26.3.1", "known_error": "In our tests on 28 metals, its plasma frequencies missed the measured ones by 13% in the median and were mostly too high, most of all in the magnets Fe and FeSn, at 1.7 and 2.6 times the measured."}, "notes": ["BoltzTraP2 interpolated the bands from 180 irreducible k-points. The sums over the Fermi surface are at 300 K, without spin–orbit coupling. The plasma frequency is Drude's, unscreened. All electrons are taken to have one mean free path λ, which isn't calculated. Correlations that make electrons heavier are left out.", "These are the figures of the magnetic order that is given, and can change much with that order."], "caution": "The crystal's structure or ground state is in some doubt; see the notes after the results.", "values": {"plasma_frequency_eV": 3.39, "rms_fermi_velocity_1e5_m_per_s": 3.67, "resistivity_times_mean_free_path_1e-16_ohm_m2": 17.1, "lowest_plasma_frequency_eV": 2.45, "highest_plasma_frequency_eV": 3.78, "resistivity_times_mean_free_path_along_best_axis_1e-16_ohm_m2": 14.2, "resistivity_times_mean_free_path_along_worst_axis_1e-16_ohm_m2": 29.6, "spin_polarisation_of_current_percent": 4}, "structure": {"cell": {"a": 3.277, "c": 10.879}, "sites": [["Zr", "2g", 0, 0, 0.3434], ["Zr", "2h", 0.5, 0.5, 0.1515], ["Ir", "1a", 0, 0, 0], ["Cu", "1d", 0.5, 0.5, 0.5]], "relaxed_in": "r²SCAN", "starting_structure": "a guess, made by putting other elements into a structure that a learned potential had relaxed, and scaling its cell"}, "ground_state": {"method": "r²SCAN", "program": "dft", "energy_above_hull_meV_per_atom": 68, "magnetic_order": "ferromagnetic", "kind_of_order_is_decided_in_this_method": false}, "notes_on_the_results": {"notes": ["The plasma frequency is 3.78 eV in the ab plane and 2.45 along c, with a root mean square of 3.39.", "The resistivity times λ is 14.2 × 10⁻¹⁶ Ω m² in the ab plane and 29.6 along c, with a harmonic mean of 17.1.", "The mean plasma frequency is 2.45 eV for the majority spin and 2.35 eV for the minority spin, which add in squares. In these sums the two spins have 0.33 and 0.30 states per eV and atom, with root-mean-square velocities of 3.66 and 3.69 × 10⁵ m/s. With one relaxation time, the current's spin polarisation is 4%, in favour of the majority spin.", "The remaining notes are on the crystal's structure and ground state.", "Another structure of this formula, one from Alexandria in space group I422, lies 48 meV per atom below the crystal.", "The magnetic order is undecided, since the lowest states are too close to rank with confidence. DFT often gives a metal weak moments that the real one lacks, so this one's may not be real."]}, "run_times": {"this_property": ["r²SCAN single point with band energies (6 atoms, 726 k-points, bands at 72 k-points, spin-polarised): 20 s on 4 vCPUs (AMD EPYC).", "r²SCAN single point with band energies, 2 runs (6 atoms, 726 k-points, spin-polarised): 20 s (bands at 180 k-points) and 22 s (bands at 320 k-points) on 16 vCPUs (Intel Xeon).", "BoltzTraP2, band interpolation and Boltzmann transport, 2 runs (6 atoms, 12 bands): 5 s (72 irreducible k-points) and 5 s (180 irreducible k-points) on 4 vCPUs (AMD EPYC).", "Together these used 13 vCPU-minutes."]}}